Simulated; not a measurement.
{"formula": "PdAu2In2", "space_group": "R-3m", "property": "relaxed structure and formation energy", "method": {"name": "r²SCAN", "program": "dft", "known_error": "On alloys and other crystals with few anions or none in our tests, it missed measured formation enthalpies by 0.05 eV per atom and volumes by 1.5% on average. Its competing phases and elements may have used any of our builds. Put on one zero, their energies agreed within 0.13 meV per atom in nine of ten, but about one magnetic run in fifty ended in another state."}, "notes": ["A learned potential took the relaxation's first steps, and DFT finished it. No distortion of lower symmetry was looked for, except any that an order of spins or orbitals brings, so the crystal may be unstable against one.", "The values with spin–orbit coupling rest on a further run, with no atom moved. All the others leave it out.", "The hull is built from a list of measured and predicted phases of these elements, in the same method. Most of those were relaxed by a learned potential and then loosely by DFT, which in a few left the potential's cell as it was.", "In our tests the cohesive energies of 22 transition metals missed by 0.4 eV per atom on average, and a compound carries its elements' errors in proportion.", "The states at the Fermi level are averaged over about 0.1 eV.", "The formation energy is relative to fcc Pd (ferromagnetic in r²SCAN, unlike the real metal; the moments lower that metal by about 10 meV per Pd atom), fcc Au and tetragonal In.", "Our list of phases has no other structure of this formula, so none was compared."], "caution": "Some of these results are doubtful; see the notes after them.", "structure": {"cell": {"a": 4.626, "c": 14.889}, "sites": [["Pd", "3a", 0, 0, 0], ["Au", "6c", 0, 0, 0.2013], ["In", "6c", 0, 0, 0.3956]], "relaxed_in": "r²SCAN", "before_relaxation": {"source": "a calculated one from the Alexandria database", "space_group": "R-3m", "cell": {"a": 4.685, "c": 14.992}, "sites": [["Pd", "3a", 0, 0, 0], ["Au", "6c", 0, 0, 0.1998], ["In", "6c", 0, 0, 0.3954]]}}, "values": {"formation_energy_eV_per_atom": -0.268, "energy_above_hull_meV_per_atom": 91, "cohesive_energy_eV_per_atom": 3.42, "band_gap_eV": 0.0, "states_at_fermi_level_per_eV_per_atom": 0.26, "unenhanced_sommerfeld_coefficient_mJ_per_K2_per_mol_of_atoms": 0.61, "density_g_per_cm3": 13.18, "volume_Å3_per_atom": 18.4, "magnetic_order": "none", "formation_energy_with_spin_orbit_eV_per_atom": -0.27, "band_gap_with_spin_orbit_eV": 0.0, "states_at_fermi_level_with_spin_orbit_per_eV_per_atom": 0.26, "dimensions_of_bonding": 3, "is_polar": false, "nearest_neighbours_Å": {"Pd–In": 2.83, "Au–Au": 2.86}, "neighbours": {"Pd": "6 In at 2.83 Å and 8 Au (2 at 3.00 and 6 at 3.32 Å)", "Au": "3 Au at 2.86 Å, 7 In (3 at 2.87, 1 at 2.89 and 3 at 3.38 Å) and 4 Pd (1 at 3.00 and 3 at 3.32 Å)", "In": "3 Pd at 2.83 Å, 7 Au (3 at 2.87, 1 at 2.89 and 3 at 3.38 Å) and 4 In (1 at 3.11 and 3 at 3.25 Å)"}, "lowest_mixture_of_other_formulas": [{"formula": "AuIn", "space_group": "Cmcm", "share_of_atoms": 0.6, "formation_energy_eV_per_atom": -0.28, "structure_is_from": "our own calculations"}, {"formula": "Pd2AuIn", "space_group": "P4/mmm", "share_of_atoms": 0.4, "formation_energy_eV_per_atom": -0.478, "structure_is_from": "OQMD"}], "energy_above_that_mixture_meV_per_atom": 91}, "notes_on_the_results": {"notes": ["In a separate calculation of its elastic constants at 0 K, a strain lowered the structure's energy, so it came out mechanically unstable. These values are for it undistorted.", "No lower state came from starting with parallel spins."]}, "run_times": {"relaxation_and_ground_state": ["The learned potential PET-MAD, first guess at the structure, which DFT may not use (5 atoms): 14 s on 4 vCPUs (AMD EPYC).", "r²SCAN single point, 5 runs (5 atoms): from 7 s (432 k-points, light settings) to 16 s (11×11×11 k-mesh) on 4 vCPUs (AMD EPYC), summing to 52 s.", "r²SCAN relaxation (5 atoms, 448 k-points, 5 steps): 18 s on 4 vCPUs (AMD EPYC).", "r²SCAN relaxation (5 atoms, 11×11×11 k-mesh, 4 steps): 7 s on 16 vCPUs (AMD EPYC).", "r²SCAN single point with band energies (5 atoms, 675 k-points, bands at 264 k-points): 18 s on 4 vCPUs (AMD EPYC).", "r²SCAN single point with density of states (5 atoms, 200 k-points, 1,600-point k-mesh for the density of states): 12 s on 4 vCPUs (AMD EPYC).", "r²SCAN+SOC single point with density of states (5 atoms, 200 k-points, 1,600-point k-mesh for the density of states): 11 s on 16 vCPUs (AMD EPYC).", "Together these used 12 vCPU-minutes."]}}